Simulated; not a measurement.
{"material": "amorphous Sm₀.₇Sr₀.₃O₁.₃₅ on 4H-SiC", "family": "amorphous insulators on GaN and silicon carbide", "design": {"channel": "4H-SiC", "host": "Sm", "guest": "Sr", "share": 0.3, "nitrogen": 0}, "what": "one cell of amorphous Sm₀.₇Sr₀.₃O₁.₃₅", "formula": "Sm28Sr12O54", "method": "Quenched from the melt with the learned potential PET-MAD, which also gave the vibrations, and relaxed with its cell in r²SCAN (our DFT code). The gap with vibrations is from one snapshot, so its difference from the gap at rest is noisy. A gap is at Γ. It passes over one filled level for every 20 anions, and up to as many empty ones that are spread over fewer than ten atoms. The optical permittivity is from r²SCAN in VASP.", "check_against_measurements": {"summary": "Barriers for holes were compared with 18 photoemission values from three groups, mostly of simple oxides on GaN. A change of insulator within one group's values was 0.63 eV off, against 1.03 eV for predicting no change, but among the metal oxides alone it was hardly better than predicting no change. Barriers for electrons failed the same check (1.6 eV off, no better than no change), and oxynitrides, the interface's own dipole and the other properties are unchecked.", "properties": {"barrier for holes": {"bar": "missed, with an error in a change of 0.63 eV, where 0.5 was allowed and predicting no change gives 1.03", "least_change_taken_as_resolved": "0.65 eV"}}, "failed": {"barrier for electrons": "an error in a change of 1.63 eV, against a bar of 0.50 and 1.60 for predicting no change"}}, "known_limit": "Against 12 measured cases on GaN and SiC, ten of this method's conduction edges were within about 0.8 eV, as often high as low. MgO's was about 3 eV too low, and that of an oxide of Al and Ti 1.5 eV too high. So a change in the barrier for electrons between insulators was no better than predicting none. Where our DFT code holds a lanthanide's 4f shell in the core, it uses pslibrary's PAW files with an added f projector. That projector was set by agreement with VASP, so a repeat in VASP isn't wholly independent.", "caveats": ["The learned potential treated Sm as Y. DFT has Sm with its 4f shell in the core, so the edges leave out any 4f levels.", "By our own rule, a cell is partly crystallised if its cations' strongest Bragg peak is over half a perfect crystal's. Glassy ones have 0.15 to 0.4 of it, and some lie between.", "The hybrid's gaps of these glasses can miss those of real films by about 2 eV either way. Silica's is 9.9 eV against a measured 8.9 (Afanas'ev and Stesmans, 2000), and MgO's barriers on GaN are 2.3 eV for holes and 0.1 for electrons, against a measured 1.2 and 2.8 (Supardan and colleagues, 2019)."], "quench_ps": 13.8, "partly_crystallised": false, "density_g_cm3": 6.105, "optical_permittivity_zz": 3.748, "gap_ev": {"r2scan": 3.378, "hse06": 4.333, "dielectric_dependent_pbe0": 5.206, "dielectric_dependent_pbe0_with_vibrations": 4.975}, "cations": {"Sm": {"anions_around": 5.643, "median_bond_angstrom": 2.336}, "Sr": {"anions_around": 5.75, "median_bond_angstrom": 2.536}}, "largest_force_left_ev_angstrom": 0.035, "structure_from_learned_potential": {"lattice_angstrom": [[11.715, 0.0, 0.0], [0.0, 11.715, 0.0], [0.0, 0.0, 11.715]], "sites_fractional": [["Sm", 0.5334, 0.2242, 0.2617], ["Sm", 0.5851, 0.7408, 0.0217], ["O", 0.1244, 0.5807, 0.3373], ["Sm", 0.4143, 0.7205, 0.251], ["O", 0.3537, 0.4921, 0.8314], ["O", 0.5724, 0.3885, 0.3562], ["O", 0.1704, 0.9257, 0.0824], ["Sm", 0.6712, 0.2725, 0.0035], ["O", 0.9932, 0.0469, 0.5438], ["Sr", 0.7666, 0.3667, 0.4786], ["O", 0.3286, 0.0327, 0.8773], ["O", 0.5622, 0.7509, 0.4022], ["Sm", 0.1379, 0.3496, 0.9978], ["Sr", 0.3879, 0.9412, 0.4517], ["O", 0.6283, 0.3338, 0.8303], ["O", 0.4856, 0.837, 0.8897], ["O", 0.6963, 0.8328, 0.1515], ["O", 0.5442, 0.5969, 0.9061], ["O", 0.5378, 0.6064, 0.1556], ["Sr", 0.2182, 0.0931, 0.2082], ["Sm", 0.8641, 0.7864, 0.0747], ["O", 0.4526, 0.8603, 0.6293], ["Sm", 0.6747, 0.1666, 0.7481], ["O", 0.9347, 0.31, 0.3737], ["Sm", 0.8102, 0.8894, 0.8099], ["O", 0.2931, 0.3805, 0.0858], ["Sr", 0.9057, 0.7026, 0.5763], ["O", 0.0075, 0.6768, 0.01], ["O", 0.5385, 0.3628, 0.0902], ["Sr", 0.1367, 0.8988, 0.6585], ["Sm", 0.5429, 0.5555, 0.4532], ["Sm", 0.0671, 0.2006, 0.4466], ["Sm", 0.687, 0.6022, 0.7906], ["Sm", 0.9539, 0.1393, 0.6923], ["O", 0.8307, 0.5061, 0.8431], ["O", 0.6591, 0.9806, 0.6957], ["O", 0.7906, 0.3788, 0.0911], ["Sm", 0.9247, 0.4117, 0.7159], ["O", 0.4672, 0.1835, 0.6991], ["O", 0.7952, 0.8501, 0.4536], ["Sm", 0.3206, 0.8637, 0.9895], ["Sm", 0.738, 0.7426, 0.3071], ["Sm", 0.664, 0.4799, 0.1971], ["O", 0.2288, 0.7847, 0.8438], ["O", 0.6877, 0.1727, 0.1737], ["O", 0.3435, 0.3733, 0.6054], ["Sm", 0.9042, 0.5134, 0.0177], ["O", 0.7255, 0.5606, 0.3703], ["O", 0.0913, 0.0553, 0.7891], ["O", 0.8985, 0.9354, 0.9781], ["O", 0.4542, 0.851, 0.1249], ["O", 0.0747, 0.2879, 0.6562], ["Sm", 0.411, 0.5154, 0.0221], ["Sm", 0.2488, 0.1432, 0.7495], ["Sr", 0.1279, 0.735, 0.1827], ["O", 0.2765, 0.8061, 0.3457], ["O", 0.0335, 0.0791, 0.3089], ["O", 0.7442, 0.749, 0.9199], ["O", 0.0822, 0.1783, 0.0554], ["O", 0.0258, 0.4241, 0.1288], ["Sm", 0.2075, 0.4347, 0.7191], ["Sr", 0.5912, 0.0036, 0.1019], ["Sm", 0.4856, 0.9821, 0.7778], ["Sm", 0.0578, 0.0178, 0.9678], ["Sr", 0.4005, 0.213, 0.9794], ["O", 0.8129, 0.268, 0.6556], ["O", 0.59, 0.109, 0.9177], ["O", 0.7287, 0.7454, 0.6782], ["O", 0.8021, 0.6082, 0.1491], ["O", 0.8307, 0.0841, 0.8125], ["O", 0.2369, 0.2454, 0.3772], ["O", 0.2674, 0.0709, 0.5739], ["O", 0.1839, 0.6163, 0.6575], ["Sm", 0.3725, 0.2136, 0.5136], ["Sm", 0.4799, 0.3914, 0.735], ["Sm", 0.9657, 0.9227, 0.395], ["Sr", 0.9435, 0.5096, 0.3103], ["O", 0.0701, 0.8024, 0.4904], ["O", 0.2456, 0.2896, 0.8511], ["O", 0.0663, 0.4731, 0.8541], ["O", 0.3714, 0.5803, 0.3901], ["O", 0.3104, 0.6616, 0.0948], ["O", 0.9287, 0.7964, 0.255], ["Sm", 0.2084, 0.6709, 0.4645], ["Sm", 0.0837, 0.6762, 0.8383], ["O", 0.5657, 0.5316, 0.6402], ["Sm", 0.6376, 0.8484, 0.5639], ["Sr", 0.9128, 0.223, 0.1874], ["Sr", 0.254, 0.4326, 0.2828], ["Sr", 0.3945, 0.6889, 0.7545], ["O", 0.4191, 0.125, 0.1565], ["O", 0.8949, 0.5027, 0.5687], ["O", 0.9711, 0.7993, 0.7513], ["O", 0.4923, 0.1202, 0.4116]]}, "structure_after_r2scan": {"lattice_angstrom": [[11.551, 0.024, -0.154], [0.024, 12.052, 0.195], [-0.154, 0.195, 11.974]], "sites_fractional": [["Sm", 0.5293, 0.2067, 0.2522], ["Sm", 0.5828, 0.7321, 0.0086], ["O", 0.1153, 0.5868, 0.3475], ["Sm", 0.4266, 0.7156, 0.252], ["O", 0.2975, 0.5445, 0.8359], ["O", 0.5633, 0.3617, 0.3932], ["O", 0.1546, 0.9458, 0.0548], ["Sm", 0.6941, 0.2941, 0.0046], ["O", 0.0043, 0.0438, 0.5326], ["Sr", 0.7711, 0.3585, 0.486], ["O", 0.3438, 0.0587, 0.8579], ["O", 0.5773, 0.7297, 0.3985], ["Sm", 0.1443, 0.3485, 0.9931], ["Sr", 0.346, 0.9624, 0.4325], ["O", 0.5835, 0.3272, 0.8436], ["O", 0.5022, 0.8494, 0.8675], ["O", 0.6936, 0.813, 0.1506], ["O", 0.5305, 0.5848, 0.894], ["O", 0.5441, 0.597, 0.1474], ["Sr", 0.2179, 0.1137, 0.1736], ["Sm", 0.8716, 0.7827, 0.0725], ["O", 0.4297, 0.8581, 0.5947], ["Sm", 0.6612, 0.1644, 0.7578], ["O", 0.9461, 0.3023, 0.391], ["Sm", 0.7931, 0.8816, 0.8047], ["O", 0.3048, 0.348, 0.0923], ["Sr", 0.9204, 0.7015, 0.5923], ["O", 0.0227, 0.6778, 0.0116], ["O", 0.551, 0.3591, 0.1026], ["Sr", 0.1335, 0.9115, 0.6661], ["Sm", 0.5469, 0.5475, 0.4681], ["Sm", 0.1055, 0.1911, 0.4421], ["Sm", 0.6943, 0.59, 0.7819], ["Sm", 0.9484, 0.14, 0.6701], ["O", 0.7929, 0.4407, 0.8956], ["O", 0.6516, 0.981, 0.6849], ["O", 0.8132, 0.3787, 0.135], ["Sm", 0.9013, 0.3938, 0.755], ["O", 0.4731, 0.1717, 0.6806], ["O", 0.8079, 0.841, 0.4525], ["Sm", 0.3216, 0.9068, 0.9699], ["Sm", 0.7559, 0.7265, 0.3082], ["Sm", 0.6699, 0.4722, 0.2143], ["O", 0.2432, 0.8072, 0.8283], ["O", 0.699, 0.1648, 0.1816], ["O", 0.3245, 0.367, 0.6183], ["Sm", 0.9141, 0.5141, 0.0284], ["O", 0.7409, 0.5395, 0.383], ["O", 0.0974, 0.0719, 0.7809], ["O", 0.8516, 0.9422, 0.9861], ["O", 0.4434, 0.831, 0.0994], ["O", 0.0656, 0.2954, 0.6778], ["Sm", 0.4083, 0.5041, 0.034], ["Sm", 0.2508, 0.1794, 0.7318], ["Sr", 0.1383, 0.7349, 0.1823], ["O", 0.2767, 0.8027, 0.3302], ["O", 0.0637, 0.0806, 0.3037], ["O", 0.7569, 0.7175, 0.9167], ["O", 0.0523, 0.1897, 0.0409], ["O", 0.0578, 0.4334, 0.1352], ["Sm", 0.1796, 0.4508, 0.7098], ["Sr", 0.6257, 0.9987, 0.0911], ["Sm", 0.4638, 0.9793, 0.7295], ["Sm", 0.0146, 0.0353, 0.9468], ["Sr", 0.4289, 0.209, 0.9672], ["O", 0.7944, 0.2651, 0.6614], ["O", 0.6278, 0.1269, 0.9374], ["O", 0.7217, 0.7485, 0.6738], ["O", 0.8155, 0.603, 0.1638], ["O", 0.8468, 0.07, 0.8027], ["O", 0.2683, 0.2509, 0.3564], ["O", 0.2625, 0.1027, 0.5581], ["O", 0.1312, 0.6218, 0.6471], ["Sm", 0.4105, 0.2367, 0.5007], ["Sm", 0.446, 0.4215, 0.7627], ["Sm", 0.9778, 0.9222, 0.3892], ["Sr", 0.9518, 0.488, 0.3013], ["O", 0.0869, 0.8158, 0.4971], ["O", 0.2822, 0.3178, 0.8498], ["O", 0.0472, 0.4751, 0.8643], ["O", 0.3749, 0.5771, 0.3951], ["O", 0.3029, 0.6076, 0.1411], ["O", 0.9414, 0.7986, 0.2506], ["Sm", 0.2146, 0.6753, 0.4659], ["Sm", 0.1065, 0.6785, 0.8438], ["O", 0.5371, 0.5516, 0.6538], ["Sm", 0.6364, 0.851, 0.5432], ["Sr", 0.9105, 0.2107, 0.2072], ["Sr", 0.2496, 0.447, 0.2688], ["Sr", 0.4063, 0.7029, 0.7544], ["O", 0.4291, 0.0991, 0.137], ["O", 0.8302, 0.5223, 0.6509], ["O", 0.973, 0.8073, 0.7605], ["O", 0.4943, 0.0993, 0.4067]]}, "run_times": ["r²SCAN and HSE06 on the channel's crystal in our DFT code (8 atoms): 8 s on 16 vCPUs (Intel Xeon).", "melt, quench and vibrations of the glass with PET-MAD, 6 runs (94 atoms): 1,532 to 1,611 s each on 4 vCPUs (AMD EPYC).", "r²SCAN relaxation of the glass in our DFT code, 6 runs (94 atoms): 260 to 759 s each on 16 vCPUs (Intel Xeon).", "levels of the glass in our DFT code, once with HSE06 and twice with dielectric-dependent PBE0, 6 runs (94 atoms): 400 to 772 s each on 16 vCPUs (Intel Xeon).", "melt and quench of the insulator on the channel with PET-MAD, 10 runs (267 atoms): 1,070 to 1,434 s each on 16 vCPUs (AMD EPYC).", "r²SCAN relaxation of the stack in our DFT code, 10 runs (363 atoms): 288 to 901 s each on 16 vCPUs (Intel Xeon)."]}